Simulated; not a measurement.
{"formula": "Sc3Ir2Ag", "space_group": "P4/mmm", "property": "optical response and colour of a metal", "method": {"name": "r²SCAN", "program": "dft", "known_error": "In our tests on 21 metals, its reflectance near 633 nm missed the measured one by 4 percentage points in the median, but by 19 to 28 in copper, TiN and AuAl₂, and in an earlier test by 38 in VN."}, "notes": ["The spectrum is that of independent particles, without local fields or spin–orbit coupling. The free electrons' damping isn't calculated, but taken as 0.1 eV. The transitions between bands are smeared by 0.1 eV, and their lifetimes, which would smooth peaks and dips, are left out.", "A reflectance is a flat surface's at normal incidence, and the colour is that of its mirror reflection in daylight. They and ε are means over polarisations. The film is free-standing and has that mean ε, and the sunlight is AM1.5G. The sphere is far smaller than the wavelength, and a value for a range is a mean over photon energy. The dip is the lowest clear local minimum from 390 to 750 nm, and its place is only rough.", "The lowest plasmon is taken as the first energy at which ε₁ rises through zero with an ε₂ under 2, or under 5 if that zero is sharp. The strongest peak of energy loss can lie far higher. Over 8 eV ε₁ often grazes zero, so the plasmon can be many eV wide, and another zero could have counted. Its energy hasn't been tested against measurement."], "values": {"unscreened_plasma_energy_of_free_electrons_eV": 4.0, "least_unscreened_plasma_energy_over_polarisations_eV": 3.67, "polarisation_of_plasmon_and_onset": "along c", "lowest_plasmon_eV": 11.62, "interband_onset_eV": null, "reflectance_percent": {"450 nm": 34, "550 nm": 47, "633 nm": 58, "650 nm": 59}, "permittivity_at_633_nm": {"ε1": -6.0, "ε2": 12}, "dip_in_reflectance": {"wavelength_nm": 400, "reflectance_percent": 32}, "interband_ε2": {"0.5 eV": 63, "0.75 eV": 43, "1 eV": 47, "1.25 eV": 37, "1.5 eV": 21, "2 eV": 11, "3 eV": 8.1, "5 eV": 13}, "plasmonic_quality_−ε1/ε2_at_633_nm": 0.49, "colour_CIELAB": {"L*": 74, "a*": 5, "b*": 15, "C*": 16}, "sunlight_absorbed_by_an_opaque_piece_percent": 42, "daylight_through_a_10_nm_film_percent": 41, "width_of_hyperbolic_range_eV": 0.0, "absorption_of_a_small_sphere_in_water_um2_per_um3": {"400 to 700 nm": 22, "700 to 1350 nm": 5.0}, "mean_interband_ε2_from_800_to_2500_nm": 41}, "structure": {"cell": {"a": 3.172, "c": 10.565}, "sites": [["Sc", "1a", 0, 0, 0], ["Sc", "2g", 0, 0, 0.3119], ["Ir", "2h", 0.5, 0.5, 0.1597], ["Ag", "1d", 0.5, 0.5, 0.5]], "relaxed_in": "r²SCAN", "starting_structure": "a guess, made by putting other elements into another crystal's structure, and relaxing or resizing it with learned potentials"}, "ground_state": {"method": "r²SCAN", "program": "dft", "energy_above_hull_meV_per_atom": 0, "magnetic_order": "none"}, "notes_on_the_results": {"notes": ["The free electrons' plasma energy is 4.00 eV (3.7 across c and 4.6 along c). The plasmon is given for light polarised along c, where the crystal conducts best. That polarisation's ε₁ first rises through zero at 0.80 eV, but with an ε₂ of 35 that is too damped to count as a plasmon. The lowest zero that is sharp, or has little loss, is the plasmon at 11.62 eV.", "Up to 8 eV, the mean ε₂ of the transitions between bands has a local peak of 16 at 4.6 eV. For light polarised along c, the ε₂ of the transitions between bands is already over 1 at 0.3 eV, the lowest energy that is looked at, so no onset is given. A clear window, in which it stays under 1 just above the plasmon, is looked for only where the plasmon lies under 5 eV.", "At 633 nm, depending on the polarisation, it reflects 56% across c and 62% along c, a contrast of 6 points.", "Between 0.5 and 5 eV, a small sphere of it in water absorbs with its most prominent peak at 2.36 eV, where its cross-section for each volume is 26 μm² per μm³ and ε is −2.4 + 8.0i for the polarisation that absorbs most. By 5 eV that cross-section has risen further, to 41. The sphere's plasmon needs ε₁ near −3.5 and a small ε₂.", "From 2.35 eV to 2.60 eV, ε₁ is negative for one polarisation and positive for another, and that is the widest of several such stretches. But to count as hyperbolic it has to be larger in size than ε₂ in both, and no such range is 0.05 eV wide. Within that stretch it comes nearest at 2.48 eV, where ε is 1.6 + 9.2i across c and −1.3 + 7.4i along c."]}, "run_times": {"this_property": ["r²SCAN single point with independent-particle optics (6 atoms, 588 k-points, 147-point k-mesh for the optics, 101 bands, k·p interpolation between the k-points): 42 s on 4 vCPUs (AMD EPYC)."]}}